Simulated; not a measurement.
{"formula": "ReCl3", "space_group": "R-3m", "property": "relaxed structure and ground state", "method": {"name": "LDA", "program": "dft", "in_general": "The crystal is relaxed with density functional theory in a plane-wave PAW code, using LDA, the local density approximation, with spin. DFT starts from a learned potential's guess (PET-MAD or PET-OMat) where that lies near the starting structure, and from the starting structure too where the guess goes far. A few collinear magnetic orders are tried wherever a moment survives, and the relaxation keeps the starting symmetry unless such an order lowers it. All this is at 0 K, for perfectly ordered crystals, without zero-point energy, spin–orbit coupling, a Hubbard U or long-range dispersion forces.", "caveats": ["Its PAW files were made for PBE, and in tests two programs' LDA formation energies typically differed by 0.01 eV per atom, and by 0.02 in oxides."]}, "values": {"volume_Å3_per_atom": 24.48, "density_g_per_cm3": 4.96, "formation_energy_eV_per_atom": -0.912, "band_gap_eV": 0.89, "least_direct_gap_eV": 0.93, "magnetic_order": "none"}, "structure": {"cell": {"a": 9.993, "c": 20.378}, "sites": [["Re", "18h", 0.0805, 0.9195, 0.2742], ["Cl", "18h", 0.105, 0.895, 0.1667], ["Cl", "18h", 0.1049, 0.8951, 0.3877], ["Cl", "18h", 0.1584, 0.8416, 0.724]], "relaxed_in": "LDA", "starting_structure": "a measured one from the Crystallography Open Database", "before_relaxation": {"space_group": "R-3m", "cell": {"a": 10.33, "c": 20.36}, "sites": [["Re", "18h", 0.0803, 0.9197, 0.2738], ["Cl", "18h", 0.0957, 0.9043, 0.1622], ["Cl", "18h", 0.1041, 0.8959, 0.3898], ["Cl", "18h", 0.1585, 0.8415, 0.7213]]}}, "measured": ["Measured at an unlisted temperature: a = 10.330 Å and c = 20.360 Å (Cotton and Mague, Inorganic Chemistry 3, 1402, 1964; COD 4343759). The relaxed volume is 6.3% smaller. In the measured cell, the relaxed fractional coordinates put every atom within 0.19 Å of its measured place."], "notes_on_the_results": {"notes": ["Relaxed ReCl₃: space group R-3m, 24 atoms in the primitive cell, 24.48 Å³ per atom, 4.96 g/cm³", "Neighbours: Re has 5 Cl at 2.23 to 2.56 Å and 2 Re at 2.41 Å. Cl1 has 1 Re at 2.23 Å. Cl2 has 2 Re at 2.35 and 2.56 Å (103° apart). Cl3 has 2 Re at 2.38 Å (61° apart).", "The strongest bonds, judged by their lengths, form layers, and the shortest contact between those is Cl–Cl at 3.45 Å.", "DFT ends in this structure both from the starting structure and from a learned potential's guess.", "Formation energy: −0.912 eV per atom, from hcp Re (space group P6_3/mmc) and Cl₂ molecules.", "Magnetism: no moments. No lower state came from starting with parallel or opposed spins.", "Band gap (LDA): 0.89 eV, indirect, from a point near k = (0.33, 0.33, 0.5) to the zone-boundary point k = (0, 0, 1.5). The least direct gap is 0.93 eV, at a point near k = (0.22, 0.5, 0.56). Here k is in the reciprocal axes of the conventional cell."]}, "run_times": {"this_calculation": ["LDA single point, 6 runs (24 atoms): from 8 s (3×3×3 k-mesh, light settings) to 32 s (3×3×3 k-mesh, spin-polarised, light settings) on 4 vCPUs (AMD EPYC), summing to 1.8 min.", "LDA relaxation, 3 runs (24 atoms, 3×3×3 k-mesh): from 15 s (5 steps) to 23 s (8 steps) on 4 vCPUs (AMD EPYC), summing to 56 s.", "LDA relaxation, 2 runs (24 atoms, 2 steps): 9 s (50 k-points) and 16 s (80 k-points) on 16 vCPUs.", "LDA single point with band energies, 2 runs (24 atoms, 50 k-points): 9 s (bands at 34 k-points) and 9 s (bands at 26 k-points) on 16 vCPUs (AMD EPYC).", "Together these used 22 vCPU-minutes."]}}